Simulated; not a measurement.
{"formula": "Ag2AuBr6", "space_group": "P2_1/c", "property": "electric field gradients and quadrupole couplings", "method": {"name": "r²SCAN+rVV10", "program": "dft", "known_error": "These runs use's own PAW data, which differ from the ground state's."}, "notes": ["The gradients are for atoms at rest. Vzz is the tensor's principal value of largest size. A coupling is the size of eQVzz/h, for the isotope's tabulated quadrupole moment Q (Stone, IAEA, INDC(NDS)-0833, 2021). A site's number counts its element's sites in the structure's order.", "Spin–orbit coupling is left out, which can move the gradients at and beside Au. In our tests it moved some heavy elements' by next to nothing, and Bi's in Bi₂Se₃ by over half."], "caution": "Some of these results are doubtful; see the notes after them.", "values": {"sites": {"Ag": {"Vzz_1e21_V_per_m2": 4.76, "asymmetry": 0.91}, "Au": {"Vzz_1e21_V_per_m2": -5.36, "asymmetry": 0.47, "Vzz_axis": "at 88° to its shortest bond (to Br)", "isotope": "197Au", "quadrupole_coupling_size_MHz": 70.9, "highest_NQR_line_MHz": 36.7}, "Br1": {"Vzz_1e21_V_per_m2": 48.8, "asymmetry": 0.68, "isotope": "79Br", "quadrupole_coupling_size_MHz": 364, "highest_NQR_line_MHz": 196}, "Br2": {"Vzz_1e21_V_per_m2": 47.1, "asymmetry": 0.44, "isotope": "79Br", "quadrupole_coupling_size_MHz": 351, "highest_NQR_line_MHz": 181}, "Br3": {"Vzz_1e21_V_per_m2": 40.8, "asymmetry": 0.33, "isotope": "79Br", "quadrupole_coupling_size_MHz": 305, "highest_NQR_line_MHz": 155}}}, "structure": {"cell": {"a": 6.479, "b": 6.881, "c": 12.5, "beta": 115.49}, "sites": [["Ag", "4e", 0.3425, 0.1435, 0.8301], ["Au", "2a", 0, 0, 0], ["Br", "4e", 0.1067, 0.1958, 0.4335], ["Br", "4e", 0.2148, 0.6868, 0.4116], ["Br", "4e", 0.4396, 0.0161, 0.2759]], "relaxed_in": "r²SCAN+rVV10", "starting_structure": "a calculated one from the Alexandria database"}, "ground_state": {"method": "r²SCAN+rVV10", "program": "dft", "energy_above_hull_meV_per_atom": 24, "magnetic_order": "none"}, "notes_on_the_results": {"notes": ["By Löwdin's projections in the DFT code, Au's d orbitals hold 9.39 electrons, and dxy + dx²−y² − (dxz + dyz)/2 − dz² is −0.50, with z along the axis of Vzz. These counts move charge from anions to cations, so they compare only between sites with like neighbours, and to about 0.03 electron. A positive imbalance makes Vzz more positive, but uneven p orbitals, which aren't counted, often outweigh it.", "The gradient at Au is less sure than the known error says. Those of linear gold(I) were 11 to 38% too small, and those of square-planar gold(III) up to 1.9 mm/s off, most of all where the measured one is near zero.", "At Ag, Br1, Br2 and Br3, a coarser mesh of k-points may change the gradient by up to a quarter, or by 0.04 × 10²¹ V/m² where it is small.", "Where the asymmetry is near 1, Vzz's sign and axis say little.", "The remaining notes are on the crystal's structure and ground state.", "In our runs, under 1% of the halogen-rich crystals that began from a measured structure were metals without moments. So the real crystal may distort, split its valences or take moments, and have a gap, though HSE06 seldom opened one in such a metal's own structure."]}, "run_times": {"this_property": ["r²SCAN+rVV10 single point with electric field gradients (18 atoms, 400 k-points): 63 s on 16 vCPUs (Intel Xeon).", "r²SCAN+rVV10 single point with electric field gradients on a coarser k-mesh as a check (18 atoms, 180 k-points): 2.1 min on 4 vCPUs (Intel Xeon).", "r²SCAN+rVV10 single point (18 atoms, 180 k-points): 34 s on 16 vCPUs (Intel Xeon).", "Together these used 34 vCPU-minutes."]}}